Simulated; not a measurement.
{"material": "amorphous SiO₂/largely crystalline HfO₂ with an oxide layer of Pa", "family": "dipole layers between amorphous silica and largely crystalline hafnia", "design": {"dopant": "Pa", "codopant": null, "share": 50}, "added_cations_1e14_per_cm2": {"Pa": 7.26}, "method": "Learned potentials made this structure. NEP89 quenched the two films, and PET-MAD relaxed them, and then, with every mass set to 25 u, melted the middle of the stack at 5000 K, held it at 3200 K for 4.5 ps, cooled it to 1400 K in 9 ps and then to 100 K, and relaxed it. r²SCAN at 500 eV (PAW, Γ point, dipole correction) then relaxed it for up to 12 steps, towards 0.12 eV/Å. Atoms tagged 0 stayed where the potentials put them, and those tagged 2 moved as one body. The undoped stacks' and crystalline oxides' values were calculated beforehand in the DFT code, with the same PAW files. A threshold shift is the vacuum step of a blank, which is the same stack with a layer of HfO₂, less this stack's.", "check_against_measurements": "This method missed its check: for six elements, differences between mean shifts were 0.32 V off, where 0.25 was allowed and predicting no change gives 0.44. That supports a large change's direction, and not its size. The other quantities are unchecked. No measured shift was compared for Pa.", "limits": "There is no silicon channel, gate metal or fixed charge, and the layer was put at the interface by hand. The potentials have no explicit long-range electrostatics. PET-MAD's energies favour large dipoles more than r²SCAN's do, so it probably exaggerates differences between layers. The slab's free faces can set its gap. The melt's height is fixed by an assumed volume for each oxide, which the added thickness mostly repeats.", "note": "This is one small glass. Its step scatters from glass to glass by 0.6 to 1.2 V, depending on the layer, so only the mean of many is a prediction. A state's shares are as the DFT code divides it among the atoms, and another division would give other shares.", "zero_of_the_shifts": "The blank only adds HfO₂ to HfO₂, which should shift nothing, yet its vacuum step lies 0.26 ± 0.05 V from that of the stack with no layer, for an unknown cause. So the zero of these shifts is unsure by about that much, and those from the blank were mostly more negative than the measured ones.", "threshold_shift_of_all_cells_V": {"mean": -0.263, "standard_error": 0.056, "cells": 127, "mean_from_the_stack_with_no_layer": 0.001}, "r2SCAN": {"vacuum_step_hafnia_less_silica_eV": -1.662, "slab_gap_eV": 3.176, "highest_filled_state_shares": {"Si": 0.0, "O": 0.86, "Hf": 0.02, "Pa": 0.12}, "lowest_empty_state_shares": {"Si": 0.0, "O": 0.09, "Hf": 0.01, "Pa": 0.9}, "threshold_shift_V": -0.36, "largest_force_left_eV_per_angstrom": 0.291, "dopants": {"Pa": {"effective_coordination_number": 5.36, "oxygen_bond_angstrom": 2.178, "share_of_its_oxygens_on_Si": 0.27, "share_of_its_oxygens_on_Hf": 0.61}}, "Si_O_Si_bridges": 42, "oxygens_on_one_Si": 12, "O_O_bonds": 0}, "structure_from_the_learned_potentials": {"cell_angstrom": [10.5, 10.5, 30.0], "elements": "Si O Si O Si O Si Si O O O Si O Si O O O Si O O O O Si O Si O O O O Si O O O O O O Si Si Si Si Si O O O O O Si O O O O O O O O O Si O O O Si Si O O O Si O Si O O Si Si O O Hf Hf O O Hf O Hf O O O O Hf Hf O Hf O Hf O O Hf O O O O O Hf O Hf O O O O Hf O O O O Hf O O Hf O O Hf Hf O O Hf O Hf Hf O Hf O O O Hf O O O Hf O O O O O O Hf Hf O O O O Pa Pa O O O Pa Pa O O O O Pa Pa O O Pa O O O O Pa O O O O", "tags": "0101000011111101111111011001100100101110100001111000001000010100110100101212211221211221122211122111212111112212111122111222121212212212221212221111111111111111111111111111", "positions_angstrom": [[3.743, 9.258, 7.383], [4.797, 6.484, 11.905], [0.996, 9.025, 6.542], [3.987, 1.47, 10.984], [5.669, 6.847, 7.549], [3.729, 0.395, 7.597], [1.188, 6.043, 6.222], [9.689, 3.949, 5.991], [7.433, 7.086, 13.471], [1.433, 8.563, 12.895], [8.553, 4.305, 13.331], [8.792, 1.347, 9.488], [1.13, 7.736, 10.408], [0.697, 3.22, 10.555], [6.398, 7.084, 8.974], [2.212, 9.112, 15.304], [9.566, 6.565, 14.956], [1.739, 4.532, 12.995], [0.299, 4.696, 10.031], [8.402, 0.385, 10.728], [5.958, 4.47, 12.954], [7.669, 3.493, 18.573], [3.985, 4.706, 6.344], [3.338, 4.266, 12.981], [3.452, 10.481, 11.317], [5.349, 4.508, 5.418], [6.988, 3.467, 7.252], [6.706, 10.404, 12.641], [3.245, 10.352, 12.934], [10.188, 5.199, 8.657], [9.614, 4.097, 7.618], [2.017, 6.636, 16.462], [8.946, 6.193, 8.941], [3.477, 3.138, 6.582], [1.603, 5.976, 12.3], [4.702, 2.614, 8.664], [4.577, 4.895, 12.116], [9.007, 7.488, 13.737], [3.794, 2.766, 10.041], [4.295, 1.884, 7.279], [7.417, 4.118, 12.193], [2.595, 9.152, 6.234], [4.532, 5.652, 7.594], [8.241, 4.316, 5.286], [0.747, 9.041, 8.152], [2.142, 2.857, 9.829], [0.879, 7.376, 11.98], [7.693, 7.793, 10.875], [9.827, 7.175, 12.37], [8.18, 1.117, 6.247], [0.695, 7.567, 5.875], [9.844, 1.242, 8.257], [0.072, 10.287, 6.054], [0.232, 5.026, 5.405], [2.08, 10.166, 10.442], [2.716, 5.594, 5.819], [6.854, 4.629, 6.1], [5.634, 1.477, 6.467], [7.288, 1.22, 8.658], [4.429, 4.101, 10.705], [9.772, 1.103, 6.605], [7.761, 1.021, 12.107], [5.046, 8.304, 7.047], [3.22, 8.6, 8.776], [7.481, 5.131, 10.87], [7.658, 6.492, 9.917], [6.85, 6.189, 6.61], [1.758, 8.887, 9.455], [0.929, 5.877, 7.833], [10.278, 2.436, 5.807], [2.02, 9.743, 13.823], [7.044, 1.832, 7.162], [6.408, 9.916, 18.011], [3.086, 3.143, 22.702], [9.564, 4.398, 15.121], [1.837, 6.635, 24.288], [5.94, 4.889, 24.712], [4.865, 4.962, 16.851], [0.397, 1.04, 19.118], [0.69, 4.886, 24.714], [1.837, 3.137, 24.288], [7.238, 1.385, 20.104], [8.335, 3.136, 22.702], [4.717, 8.07, 17.032], [3.807, 9.923, 18.758], [9.749, 8.385, 23.184], [7.087, 3.137, 24.289], [7.625, 5.152, 15.976], [3.269, 3.192, 20.603], [0.692, 8.386, 24.708], [4.499, 8.389, 23.184], [5.614, 10.139, 22.898], [2.257, 1.744, 19.593], [5.32, 8.443, 19.006], [4.051, 5.977, 14.728], [0.692, 1.388, 24.711], [8.334, 6.64, 22.702], [3.17, 2.834, 15.792], [7.079, 4.919, 20.585], [2.844, 4.831, 16.06], [3.133, 4.891, 24.66], [8.274, 6.72, 20.476], [0.363, 6.634, 22.898], [4.006, 8.438, 20.918], [1.322, 0.593, 17.36], [7.104, 6.698, 18.521], [3.016, 10.299, 20.569], [9.388, 8.408, 21.079], [0.365, 3.138, 22.898], [3.083, 10.136, 22.7], [9.624, 1.33, 21.062], [9.75, 4.885, 23.185], [1.875, 4.723, 20.48], [9.57, 4.936, 21.019], [8.286, 10.097, 20.596], [5.242, 8.316, 14.148], [8.384, 1.391, 24.66], [1.836, 10.136, 24.285], [8.891, 6.839, 17.039], [4.191, 1.378, 21.147], [7.606, 0.41, 15.84], [9.75, 1.388, 23.184], [5.941, 1.387, 24.714], [7.085, 6.638, 24.287], [8.532, 3.209, 20.5], [3.134, 8.387, 24.659], [3.037, 6.465, 20.556], [3.134, 1.389, 24.653], [6.921, 8.566, 20.36], [8.381, 4.888, 24.657], [4.499, 4.889, 23.185], [1.738, 7.019, 19.13], [8.385, 8.388, 24.66], [8.334, 10.139, 22.703], [0.514, 4.962, 18.888], [5.613, 3.138, 22.9], [3.084, 6.638, 22.702], [5.942, 8.39, 24.711], [10.057, 5.116, 16.991], [0.361, 10.136, 22.898], [4.506, 6.56, 19.194], [4.502, 1.387, 23.182], [7.088, 10.138, 24.289], [5.613, 6.64, 22.897], [1.182, 9.926, 19.999], [9.812, 2.397, 10.321], [5.667, 2.056, 17.11], [6.02, 8.348, 12.088], [5.877, 4.839, 18.779], [7.271, 7.837, 16.084], [4.603, 9.409, 10.942], [9.17, 9.048, 14.168], [5.952, 6.105, 15.15], [5.837, 9.478, 15.843], [10.188, 3.056, 19.205], [9.076, 0.136, 18.704], [4.146, 0.204, 15.939], [4.352, 4.898, 21.097], [7.391, 1.404, 17.867], [1.823, 8.416, 17.279], [1.163, 4.498, 14.535], [9.492, 2.478, 15.785], [3.444, 1.597, 17.311], [2.048, 4.242, 17.792], [0.976, 3.371, 12.148], [8.875, 1.258, 13.244], [9.57, 6.508, 18.986], [9.643, 0.469, 15.004], [1.003, 0.484, 14.066], [4.496, 3.196, 19.037], [10.239, 8.377, 17.03], [7.251, 2.552, 11.717]]}, "structure_after_r2SCAN": {"cell_angstrom": [10.5, 10.5, 30.0], "elements": "Si O Si O Si O Si Si O O O Si O Si O O O Si O O O O Si O Si O O O O Si O O O O O O Si Si Si Si Si O O O O O Si O O O O O O O O O Si O O O Si Si O O O Si O Si O O Si Si O O Hf Hf O O Hf O Hf O O O O Hf Hf O Hf O Hf O O Hf O O O O O Hf O Hf O O O O Hf O O O O Hf O O Hf O O Hf Hf O O Hf O Hf Hf O Hf O O O Hf O O O Hf O O O O O O Hf Hf O O O O Pa Pa O O O Pa Pa O O O O Pa Pa O O Pa O O O O Pa O O O O", "tags": "0101000011111101111111011001100100101110100001111000001000010100110100101212211221211221122211122111212111112212111122111222121212212212221212221111111111111111111111111111", "positions_angstrom": [[3.743, 9.258, 7.383], [4.808, 6.562, 11.858], [0.996, 9.025, 6.542], [3.955, 1.578, 10.983], [5.669, 6.847, 7.549], [3.729, 0.395, 7.597], [1.188, 6.043, 6.222], [9.689, 3.949, 5.991], [7.396, 7.078, 13.302], [1.504, 8.444, 12.886], [8.583, 4.339, 13.25], [8.79, 1.359, 9.48], [1.164, 7.751, 10.369], [0.687, 3.239, 10.549], [6.398, 7.084, 8.974], [2.63, 9.118, 15.134], [9.504, 6.671, 14.81], [1.742, 4.532, 12.971], [0.275, 4.717, 10.049], [8.425, 0.401, 10.736], [5.949, 4.527, 12.891], [7.65, 3.902, 18.432], [3.985, 4.706, 6.344], [3.344, 4.299, 12.923], [3.471, 10.56, 11.19], [5.349, 4.508, 5.418], [6.988, 3.467, 7.252], [6.685, 10.465, 12.609], [3.287, 10.337, 12.794], [10.188, 5.199, 8.657], [9.614, 4.097, 7.618], [1.871, 6.904, 16.725], [8.946, 6.193, 8.941], [3.477, 3.138, 6.582], [1.605, 5.928, 12.185], [4.702, 2.614, 8.664], [4.558, 4.966, 12.055], [8.955, 7.516, 13.535], [3.768, 2.846, 10.003], [4.295, 1.884, 7.279], [7.414, 4.148, 12.151], [2.595, 9.152, 6.234], [4.532, 5.652, 7.594], [8.241, 4.316, 5.286], [0.747, 9.041, 8.152], [2.121, 2.91, 9.782], [0.901, 7.331, 11.904], [7.68, 7.82, 10.843], [9.834, 7.166, 12.226], [8.18, 1.117, 6.247], [0.695, 7.567, 5.875], [9.844, 1.242, 8.257], [0.072, 10.287, 6.054], [0.232, 5.026, 5.405], [2.076, 10.221, 10.376], [2.716, 5.594, 5.819], [6.854, 4.629, 6.1], [5.634, 1.477, 6.467], [7.288, 1.22, 8.658], [4.41, 4.196, 10.631], [9.772, 1.103, 6.605], [7.795, 1.053, 12.112], [5.046, 8.304, 7.047], [3.22, 8.6, 8.776], [7.47, 5.134, 10.823], [7.664, 6.499, 9.896], [6.85, 6.189, 6.61], [1.765, 8.91, 9.43], [0.929, 5.877, 7.833], [10.278, 2.436, 5.807], [2.131, 9.672, 13.704], [7.044, 1.832, 7.162], [6.458, 10.44, 17.741], [3.268, 3.703, 22.491], [9.431, 4.457, 15.107], [2.019, 7.195, 24.077], [6.123, 5.449, 24.501], [4.856, 5.595, 16.826], [0.505, 1.529, 18.837], [0.873, 5.446, 24.504], [2.02, 3.697, 24.077], [7.409, 1.838, 19.896], [8.518, 3.696, 22.492], [4.548, 8.71, 17.092], [3.955, 10.754, 18.672], [9.931, 8.945, 22.973], [7.27, 3.697, 24.078], [7.518, 5.117, 15.741], [3.385, 3.76, 20.382], [0.875, 8.946, 24.498], [4.682, 8.949, 22.973], [5.797, 10.699, 22.688], [2.236, 2.314, 19.565], [5.372, 9.206, 18.96], [4.001, 6.169, 14.552], [0.875, 1.947, 24.5], [8.517, 7.2, 22.491], [3.461, 3.352, 15.599], [7.278, 5.383, 20.445], [2.811, 5.268, 15.949], [3.316, 5.45, 24.45], [8.669, 7.176, 20.196], [0.545, 7.194, 22.688], [4.227, 9.108, 20.785], [1.548, 0.97, 17.176], [7.643, 6.927, 18.362], [3.036, 10.937, 20.425], [9.588, 8.911, 20.863], [0.548, 3.697, 22.687], [3.266, 10.696, 22.49], [9.786, 1.857, 20.865], [9.932, 5.445, 22.974], [2.123, 5.472, 20.016], [9.799, 5.437, 20.695], [8.475, 10.61, 20.382], [5.329, 8.41, 14.042], [8.567, 1.951, 24.449], [2.018, 10.696, 24.075], [9.105, 7.295, 16.822], [4.315, 1.973, 20.953], [7.659, 0.474, 15.62], [9.932, 1.948, 22.974], [6.124, 1.947, 24.503], [7.268, 7.198, 24.076], [8.57, 3.622, 20.306], [3.317, 8.947, 24.448], [3.369, 7.082, 20.386], [3.316, 1.949, 24.443], [7.139, 9.118, 20.027], [8.564, 5.448, 24.446], [4.682, 5.448, 22.974], [2.413, 8.177, 19.022], [8.567, 8.948, 24.45], [8.516, 10.699, 22.492], [0.56, 5.265, 18.628], [5.796, 3.698, 22.689], [3.267, 7.198, 22.491], [6.125, 8.95, 24.5], [9.935, 5.387, 16.882], [0.543, 10.696, 22.688], [4.997, 7.204, 19.194], [4.684, 1.947, 22.972], [7.27, 10.698, 24.078], [5.796, 7.199, 22.686], [1.219, 10.484, 19.815], [9.8, 2.419, 10.309], [5.85, 2.535, 16.845], [5.993, 8.447, 11.963], [6.066, 5.365, 18.675], [7.155, 7.97, 15.999], [4.655, 9.542, 10.768], [9.055, 9.086, 13.906], [5.965, 6.215, 14.944], [5.792, 9.728, 15.682], [10.155, 3.473, 18.956], [9.194, 0.596, 18.432], [4.254, 0.658, 15.851], [4.552, 5.41, 20.876], [7.578, 1.882, 17.515], [2.055, 8.949, 17.149], [1.144, 4.642, 14.505], [9.292, 2.584, 15.939], [3.616, 2.158, 17.155], [2.031, 4.257, 17.569], [0.99, 3.347, 12.145], [8.931, 1.249, 13.249], [10.117, 7.15, 18.702], [9.665, 0.33, 14.97], [1.017, 0.311, 14.028], [4.575, 3.705, 18.81], [10.292, 8.988, 16.492], [7.258, 2.569, 11.729]]}, "run_times": ["melt and quench of 2 cells with the learned potential PET-MAD, 64 runs (172 atoms): 2,159 to 5,336 s each on 4 vCPUs (AMD EPYC, Intel Xeon).", "r²SCAN relaxation, 128 runs (172 atoms): 265 to 5,356 s each on 16 vCPUs (AMD EPYC, Intel Xeon).", "HSE06 single point, 4 runs (172 atoms): 489 to 1,378 s each on 16 vCPUs (AMD EPYC, Intel Xeon)."]}